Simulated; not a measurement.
{"formula": "MgPd8Cu2", "space_group": "C2/m", "property": "plasma frequency and Fermi velocity", "method": {"name": "r²SCAN", "program": "The DFT code and BoltzTraP2 26.3.1", "known_error": "In our tests on 28 metals, its plasma frequencies missed the measured ones by 13% in the median and were mostly too high, most of all in the magnets Fe and FeSn, at 1.7 and 2.6 times the measured."}, "notes": ["BoltzTraP2 interpolated the bands from 7676 irreducible k-points. The sums over the Fermi surface are at 300 K, without spin–orbit coupling. The plasma frequency is Drude's, unscreened. All electrons are taken to have one mean free path λ, which isn't calculated. Correlations that make electrons heavier are left out."], "values": {"plasma_frequency_eV": 3.93, "rms_fermi_velocity_1e5_m_per_s": 2.83, "resistivity_times_mean_free_path_1e-16_ohm_m2": 13.0, "lowest_plasma_frequency_eV": 3.18, "highest_plasma_frequency_eV": 4.33, "resistivity_times_mean_free_path_along_best_axis_1e-16_ohm_m2": 11.1, "resistivity_times_mean_free_path_along_worst_axis_1e-16_ohm_m2": 17.6}, "structure": {"cell": {"a": 13.797, "b": 3.882, "c": 6.203, "beta": 107.07}, "sites": [["Mg", "2a", 0, 0, 0], ["Pd", "4i", 0.0965, 0, 0.4602], ["Pd", "4i", 0.1825, 0, 0.9156], ["Pd", "4i", 0.3585, 0, 0.8031], ["Pd", "4i", 0.4525, 0, 0.2708], ["Cu", "4i", 0.2725, 0, 0.3627]], "relaxed_in": "r²SCAN", "starting_structure": "a calculated one from the Alexandria database"}, "ground_state": {"method": "r²SCAN", "program": "dft", "energy_above_hull_meV_per_atom": 18, "magnetic_order": "none"}, "notes_on_the_results": {"notes": ["The plasma frequency is 4.33 eV at 23° from [101], 4.18 along b and 3.18 at 20° from [10−1], with a root mean square of 3.93. On their own k-mesh, these sums have 1.06 states per eV and atom at the Fermi level.", "The resistivity times λ is 11.1 × 10⁻¹⁶ Ω m² along b, 11.9 at 28° from [101] and 17.6 at 14° from [10−1], with a harmonic mean of 13.0."]}, "run_times": {"this_property": ["r²SCAN single point with band energies, 22 runs (11 atoms, 336 k-points): from 16 s (bands at 128 k-points) to 31 s (bands at 700 k-points) on 16 vCPUs (AMD EPYC), summing to 8.8 min.", "BoltzTraP2, band interpolation and Boltzmann transport, 4 runs (11 atoms): from 8 s (9 bands, 128 irreducible k-points) to 41 s (10 bands, 2,799 irreducible k-points) on 4 vCPUs (Intel Xeon), summing to 71 s.", "BoltzTraP2, band interpolation and Boltzmann transport (11 atoms, 10 bands, 7,676 irreducible k-points): 2.6 min on 32 vCPUs (AMD EPYC).", "Together these used 3.8 vCPU-hours."]}}